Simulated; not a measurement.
{"formula": "Ag5Au6", "space_group": "C2/m", "property": "plasma frequency and Fermi velocity", "method": {"name": "r²SCAN", "program": "The DFT code and BoltzTraP2 26.3.1", "known_error": "In our tests on 28 metals, its plasma frequencies missed the measured ones by 13% in the median and were mostly too high, most of all in the magnets Fe and FeSn, at 1.7 and 2.6 times the measured."}, "notes": ["BoltzTraP2 interpolated the bands from 2314 irreducible k-points. The sums over the Fermi surface are at 300 K, without spin–orbit coupling. The plasma frequency is Drude's, unscreened. All electrons are taken to have one mean free path λ, which isn't calculated. Correlations that make electrons heavier are left out."], "structure": {"cell": {"a": 8.248, "b": 10.932, "c": 4.841, "beta": 114.55}, "sites": [["Ag", "2a", 0, 0, 0], ["Ag", "4g", 0, 0.2751, 0], ["Ag", "4h", 0, 0.1365, 0.5], ["Au", "4i", 0.3096, 0, 0.8847], ["Au", "8j", 0.1885, 0.3626, 0.619]], "relaxed_in": "r²SCAN", "starting_structure": "a calculated one from the Alexandria database"}, "values": {"plasma_frequency_eV": 6.61, "rms_fermi_velocity_1e5_m_per_s": 10.7, "resistivity_times_mean_free_path_1e-16_ohm_m2": 12.5, "lowest_plasma_frequency_eV": 5.87, "highest_plasma_frequency_eV": 7.3, "resistivity_times_mean_free_path_along_best_axis_1e-16_ohm_m2": 10.3, "resistivity_times_mean_free_path_along_worst_axis_1e-16_ohm_m2": 15.4}, "ground_state": {"method": "r²SCAN", "program": "dft", "energy_above_hull_meV_per_atom": 62, "magnetic_order": "none"}, "notes_on_the_results": {"notes": ["The plasma frequency is 7.30 eV at 18° from a, 6.56 at 18° from the normal to the ab plane and 5.87 along b, with a root mean square of 6.61. On their own k-mesh, these sums have 0.26 states per eV and atom at the Fermi level.", "The resistivity times λ is 10.3 × 10⁻¹⁶ Ω m² at 2° from [10−1], 12.9 at 21° from the normal to the ab plane and 15.4 along b, with a harmonic mean of 12.5."]}, "run_times": {"this_property": ["r²SCAN single point with band energies, 11 runs (11 atoms, 224 k-points): from 17 s (bands at 109 k-points) to 48 s (bands at 320 k-points) on 16 vCPUs (Intel Xeon), summing to 5.9 min.", "BoltzTraP2, band interpolation and Boltzmann transport, 4 runs (11 atoms, 6 bands): from 11 s (320 irreducible k-points) to 39 s (2,314 irreducible k-points) on 4 vCPUs (AMD EPYC), summing to 74 s.", "Together these used 99 vCPU-minutes."]}}